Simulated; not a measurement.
{"formula": "Tl3InO6", "space_group": "R-3", "property": "refractive index and optical absorption", "method": {"name": "r²SCAN by independent particles, moved to HSE06's gap, without excitons, local fields, phonons or spin–orbit coupling", "program": "dft"}, "notes": ["The remaining notes are on the crystal's structure and ground state.", "The gap of an oxide of Zn, Cd, In or tetravalent Sn in r²SCAN is often half the real one."], "caution": "Some of these results are doubtful; see the notes after them.", "values": {"refractive_index_at_589_nm": null, "onset_of_direct_absorption_at_1_per_μm_eV": null}, "structure": {"cell": {"a": 9.406, "c": 11.318}, "sites": [["Tl", "18f", 0.0405, 0.2661, 0.2114], ["In", "3a", 0, 0, 0], ["In", "3b", 0, 0, 0.5], ["O", "18f", 0.0259, 0.1864, 0.8768], ["O", "18f", 0.0254, 0.2114, 0.4037]], "relaxed_in": "r²SCAN", "starting_structure": "a calculated one from the Alexandria database"}, "ground_state": {"method": "r²SCAN", "program": "dft", "energy_above_hull_meV_per_atom": 19, "magnetic_order": "none"}, "notes_on_the_results": {"notes": ["The unshifted direct gap is under 0.15 eV. The dipoles grow as one over that gap, and a shift doesn't shrink them, so the absorption near the edge can be far too high. So none of the figures in these notes is given as a value.", "Optical spectrum by independent particles, in the DFT code with r²SCAN, without excitons, local fields, phonons or spin–orbit coupling. Every transition is moved up by 0.71 eV, which makes the least direct gap 0.81 eV, as in HSE06. That is also its band gap, to within 0.02 eV.", "The transition across r²SCAN's least direct gap, at Γ, is forbidden or nearly so: its Kane energy 2|p|²/m is under 0.01 eV. The first one at that point whose mean Kane energy is 1 eV or more lies 0.62 eV higher.", "Averaged over polarisations, absorption reaches 1 per μm (10⁴ cm⁻¹) at 1.08 eV, which is 0.29 eV above the band gap of 0.79 eV, and 10 per μm at 2.17 eV. At 589 nm (2.10 eV) it is 9.5 per μm.", "The polarisations' onsets lie close together: their spread, from where one reaches 1 per μm to where all do, is 0.01 eV.", "Up to 8 eV, the mean ε₂, smoothed by 0.1 eV, has a peak of 4.0 at 5.2 eV.", "With the ions held, the mean permittivity is 6.07 in the static limit, for a long-wave index of 2.46 and a birefringence of 0.043. At 589 nm the mean refractive index is 2.53 (2.56 across c and 2.48 along c), with a birefringence of 0.079. That photon's energy lies above the direct gap, so the index there is the real part of a complex one, and can change fast with the wavelength. The mean index doesn't rise from 656 nm to 486, where it is 2.58 and 2.45, so it has no Abbe number.", "Sunlight (AM1.5G) offers 55.4 mA/cm² above the band gap of 0.79 eV, of which a film 500 nm thick on a mirror, with no reflection at its front, absorbs 44.5. With only the radiative loss of a perfect absorber with that gap, the film's efficiency would be 20.4%.", "The shift exceeds the gap that it corrects, so the strength of the absorption near the edge is uncertain. With Tl, spin–orbit coupling could lower the edge by anything from almost nothing to about 1.2 eV, and no value from this spectrum is corrected for that. If p, d or f levels of Tl form a band edge, spin–orbit coupling mixes them, which can brighten a weak or forbidden transition, though not one that parity forbids."], "on_the_method": {"known_error": "Our tests don't cover a spectrum that fails its checks."}}, "run_times": {"this_property": ["HSE06 single point with band energies, 2 runs (20 atoms, 54 k-points, bands at 3 k-points): 23 to 40 s each on 16 vCPUs.", "r²SCAN single point with independent-particle optics (20 atoms, 250 k-points, 150 bands, k·p interpolation between the k-points): 39 s on 16 vCPUs (Intel Xeon).", "r²SCAN single point with independent-particle optics (20 atoms, 250 k-points, 1 k-point for the optics, 24 empty bands): 11 s on 16 vCPUs (AMD EPYC).", "Together these used 30 vCPU-minutes."]}}